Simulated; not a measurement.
{"formula": "Ba2Pd3P", "space_group": "Pmm2", "property": "electric field gradients and quadrupole couplings", "method": {"name": "r²SCAN", "program": "dft", "known_error": "In our tests on 74 crystals, 83 quadrupole couplings of various elements lay typically 10% from the measured ones, and within 25% four times in five, though small ones can be far off."}, "notes": ["The gradients are for atoms at rest. Vzz is the tensor's principal value of largest size. A coupling is the size of eQVzz/h, for the isotope's tabulated quadrupole moment Q (Stone, IAEA, INDC(NDS)-0833, 2021). A site's number counts its element's sites in the structure's order."], "caution": "Some of these results are doubtful; see the notes after them.", "structure": {"cell": {"a": 4.249, "b": 4.632, "c": 7.714}, "sites": [["Ba", "1a", 0, 0, 0], ["Ba", "1c", 0.5, 0, 0.4961], ["Pd", "1b", 0, 0.5, 0.3382], ["Pd", "1b", 0, 0.5, 0.6849], ["Pd", "1d", 0.5, 0.5, 0.1229], ["P", "1d", 0.5, 0.5, 0.8185]], "relaxed_in": "r²SCAN", "starting_structure": "a calculated one from the Alexandria database"}, "values": {"sites": {"Ba1": {"Vzz_1e21_V_per_m2": -10.8, "asymmetry": 0.29, "Vzz_axis": "along b", "isotope": "137Ba", "quadrupole_coupling_size_MHz": 61.8, "highest_NQR_line_MHz": 31.3}, "Ba2": {"Vzz_1e21_V_per_m2": -10.9, "asymmetry": 0.48, "Vzz_axis": "along b", "isotope": "137Ba", "quadrupole_coupling_size_MHz": 62.5, "highest_NQR_line_MHz": 32.4}, "Pd1": {"Vzz_1e21_V_per_m2": null}, "Pd2": {"Vzz_1e21_V_per_m2": null}, "Pd3": {"Vzz_1e21_V_per_m2": null}, "P": {"Vzz_1e21_V_per_m2": -3.75, "asymmetry": 0.61}}}, "ground_state": {"method": "r²SCAN", "program": "dft", "energy_above_hull_meV_per_atom": 95, "magnetic_order": "none"}, "notes_on_the_results": {"notes": ["In 10²¹ V/m², Vzz comes out as +5.39 (asymmetry 0.73) at Pd1, −7.13 (asymmetry 0.62) at Pd2 and −9.75 (asymmetry 0.97) at Pd3. That isn't given as a value, since it's what is left of large parts that cancel, on which our codes have disagreed.", "At P, a coarser mesh of k-points may change the gradient by up to a quarter, or by 0.04 × 10²¹ V/m² where it is small.", "Where the asymmetry is near 1, Vzz's sign and axis say little."]}, "run_times": {"this_property": ["r²SCAN single point with electric field gradients (6 atoms, 2,548 k-points): 21 s on 16 vCPUs (AMD EPYC).", "r²SCAN single point with electric field gradients (6 atoms, 1,188 k-points): 85 s on 4 vCPUs (Intel Xeon).", "Together these used 11 vCPU-minutes."]}}